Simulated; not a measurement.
{"formula": "Ca6MgNi", "space_group": "R-3m", "property": "Bader charges", "method": {"name": "r²SCAN, with Bader's analysis of the density", "program": "our DFT code", "known_error": "In our tests on over 100 crystals, our DFT code's and VASP's mean charges of an element differed by 0.01 e in the median, and by about 0.3 e at most, in perchlorates, where our DFT code's match a calculation with all the electrons."}, "notes": ["A Bader charge is not an oxidation state: in a salt it's usually smaller, and in an alloy it also counts how the atoms share the space.", "Our own script averages the atoms' charges, and gives any maximum of the density on a bond between two like atoms of a non-metal or metalloid to those atoms.", "Electrons between the atoms, as in an electride, count as an atom's unless the density has a maximum there."], "values": {"mean_charges_e": {"Ca": 0.88, "Mg": -2.31, "Ni": -2.99}, "mean_basin_volumes_Å3": {"Ca": 26.8, "Mg": 77.5, "Ni": 55.8}}, "structure": {"cell": {"a": 10.354, "c": 9.501}, "sites": [["Ca", "18h", 0.1221, 0.8779, 0.6628], ["Mg", "3a", 0, 0, 0], ["Ni", "3b", 0, 0, 0.5]], "relaxed_in": "r²SCAN", "starting_structure": "a calculated one from the Alexandria database"}, "ground_state": {"method": "r²SCAN", "program": "our DFT code", "energy_above_hull_meV_per_atom": 106, "magnetic_order": "none"}, "run_times": {"this_property": ["Our DFT code, r²SCAN single point with Bader charges (8 atoms, 325 k-points): 28 s on 4 vCPUs (Intel Xeon)."]}}